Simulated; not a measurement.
{"molecule": "PbCl2", "what": "The cross section and rate for the ionisation of lead dichloride by electrons, with its polarisability, in the gas", "formula": "Cl2Pb", "about": "Each species is calculated as one molecule in vacuum, in its lowest form found. Molecules are chosen to fill series, and some have never been made.", "series": ["The ions of MCl2, in the gas", "The ions of PbX2, in the gas", "The ions of PbClₙ, in the gas"], "method": {"structure": "The lowest form found of the neutral, a singlet, from starts that the learned potential OrbMol-v2 proposed. It was relaxed in ωB97X-D3(BJ), in PySCF.", "cross_section": "The binary-encounter-Bethe (BEB) model of Kim and Rudd (Phys. Rev. A 50, 3954), a formula with no fitted constant, on the binding and kinetic energies of Hartree–Fock orbitals from PySCF 2.15.1. Those are in def2-TZVP. The level with the largest share (90%) of the orbital that ωB97X-D3(BJ)'s ion lacks is moved to ωB97M-V's vertical ionisation energy, as is any that lies above that, and the others keep Hartree–Fock's energies, which are often too deep. The rates depend strongly on those levels, so they're rougher than the peak. It's the total over all the ions that a collision gives, but leaves out excitation followed by autoionisation. Orbitals of like energies are listed together. Atoms beyond Ne have that basis uncontracted, and SBKJC core potentials, after Huo and Kim (Chem. Phys. Lett. 319, 576). Ionisation from those cores is left out. Pb's 5d shell would add 13% to PbF2's peak.", "on_G₀W₀'s_levels": "The same sum, on ωB97X-D3(BJ)'s orbitals in that basis, with their binding energies from PySCF's G₀W₀ (density-fitted, by analytic continuation), and with no level moved. Each estimates a band of the photoelectron spectrum, without spin–orbit coupling, though beyond about 20 eV a real band often breaks up into satellites. Levels that DFT puts deeper than 40 eV only keep DFT's energies, and are marked so. A level's make-up is Löwdin's, in the free atoms' orbitals.", "dipole_and_polarisability": "ωB97M-V without its VV10 term, in PySCF, with all electrons in x2c-TZVPPall and diffuse functions. The polarisability is the electronic part alone, from the dipole in small static fields."}, "checks_against_measurements": ["On 13 measured peak cross sections of main-group molecules (etchants, CO2 and halides of Si, Ga, Ge and Sn), BEB on Hartree–Fock's levels is off by a mean of 1.54 Å² (20.6%), and it misses the limits that were set beforehand (20% in values, 50% in their differences, and 85% of those with the right sign). Its mean signed error is -9.8%, and its largest is 3.71 Å². Its differences between related molecules are 38% off, and 10 of the 11 that are clearly not zero have the right sign. On those 13, BEB on G₀W₀'s levels is off by 22.7%, and misses the limits too. On 7 more (alcohols, oxides of nitrogen and C2H2), which are too few to judge, the two are off by 12.5% and 20.6%, or 16.1% and 19.5% with a rough value for SiMe4.", "The rates, and the cross sections away from the peak, aren't checked.", "On 240 measured photoelectron bands up to 20 eV, of 50 small closed-shell molecules with no metal (matched in order), G₀W₀ is off by a mean of 0.24 eV (1.6%) and at most 1.0 eV, which passes the limit of 3% that was set beforehand. On 58 measured first bands of closed shells, many with heavy atoms, G₀W₀ is off by a mean of 0.15 eV (1.3%) and at most 0.5 eV, which passes the limit of 3% that was set beforehand. Radicals' aren't checked.", "On 16 measured polarisabilities (of hydrides, halides, three metallocenes and OsO4), ωB97M-V is off by a mean of 0.31 Å³ (3.6%), which passes the limit of 6% that was set beforehand, as do its trends. It had no case like this one, so this counts as unchecked."], "vertical_ionisation_energy_eV": {"ωB97M-V": 10.43, "PBE0-D3(BJ)": 10.26, "r²SCAN-D4": 10.2, "B2GP-PLYP-D3(BJ)": 10.41, "CCSD(T)": 10.46}, "Hartree–Fock_orbitals_[binding_eV,kinetic_eV,electrons]": [[10.7, 19.3, 2, "moved to the ionisation energy"], [11.7, 23.6, 2], [11.9, 22.4, 2], [12.5, 20.4, 4], [13.1, 20.7, 2], [17.9, 12.0, 2], [28.6, 14.0, 4]], "BEB_cross_section_Å²": {"12 eV": 0.286, "15 eV": 2.04, "20 eV": 4.78, "30 eV": 8.08, "50 eV": 10.3, "70 eV": 10.5, "100 eV": 9.8, "200 eV": 7.33, "500 eV": 4.1, "1000 eV": 2.43}, "its_peak": {"eV": 62, "Å²": 10.5}, "BEB_rate_coefficient_for_Maxwellian_electrons_m³_per_s": {"kT = 2 eV": {"value": 2.7e-16, "with_the_methods'_highest_and_lowest_ionisation_energies": [2.7e-16, 2.9e-16]}, "kT = 3 eV": {"value": 2.5e-15, "with_the_methods'_highest_and_lowest_ionisation_energies": [2.4e-15, 2.6e-15]}, "kT = 5 eV": {"value": 1.6e-14, "with_the_methods'_highest_and_lowest_ionisation_energies": [1.6e-14, 1.7e-14]}, "kT = 10 eV": {"value": 8.2e-14, "with_the_methods'_highest_and_lowest_ionisation_energies": [8.2e-14, 8.3e-14]}}, "on_G₀W₀'s_levels": {"G₀W₀_levels_[binding_eV,kinetic_eV,electrons,make-up]": [[10.5, 20.8, 2, "70% Cl 3p"], [11.1, 23.3, 4, "100% Cl 3p"], [11.7, 20.0, 4, "86% Cl 3p"], [12.4, 20.7, 2, "85% Cl 3p"], [16.9, 11.8, 2, "65% Pb 6s, 25% Cl 3p"], [23.9, 14.7, 2, "92% Cl 3s"], [24.4, 13.2, 2, "84% Cl 3s"]], "BEB_cross_section_Å²": {"12 eV": 0.505, "15 eV": 2.61, "20 eV": 5.6, "30 eV": 9.19, "50 eV": 11.5, "70 eV": 11.5, "100 eV": 10.7, "200 eV": 7.96, "500 eV": 4.42, "1000 eV": 2.62}, "its_peak": {"eV": 60, "Å²": 11.6}, "BEB_rate_coefficient_for_Maxwellian_electrons_m³_per_s": {"kT = 2 eV": 3.6e-16, "kT = 3 eV": 3.1e-15, "kT = 5 eV": 2e-14, "kT = 10 eV": 9.4e-14}, "agreement": "Its first level, at 10.49 eV, is 1% above ωB97M-V's vertical ionisation energy without its spin–orbit shift. Its peak is 11% above that on Hartree–Fock's levels, and its rate at kT = 3 eV is 25% above theirs."}, "in_ωB97M-V": {"dipole_moment_D": 4.51, "mean_polarisability_Å³": 10.6}, "atoms_in_ωB97X-D3(BJ)_Å": "Pb 0.000 0.000 0.000; Cl -2.212 -0.957 0.370; Cl 0.887 -1.728 -1.475", "run_times": ["ωB97X-D3(BJ) relaxations of a neutral species, with its vibrations, and its single points in four functionals and with spin–orbit coupling, and its ions at that structure, its Hartree–Fock orbitals and its dipole in small fields, in PySCF (3 atoms): 225 s on 4 vCPUs (AMD EPYC).", "ωB97X-D3(BJ) single points of a neutral and its cation, with the neutral's Hartree–Fock orbitals and G0W0 levels, in PySCF (3 atoms): 29 s on 4 vCPUs (AMD EPYC)."]}